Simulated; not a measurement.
{"formula": "Ta2Co2AlSb", "space_group": "I-42d", "property": "spin–orbit splittings at the band edges", "method": {"name": "r²SCAN with spin–orbit coupling", "program": "dft", "known_error": "In our tests on 11 semiconductors with no atom heavier than tellurium, r²SCAN's split-off energies were typically 5% under the measured ones (in Carrier and Wei, arXiv:cond-mat/0403409), while its gaps are usually too narrow, and its spin splittings have had only one test against measurement (Sakano et al., arXiv:1205.3005)."}, "notes": ["The bands, and so the gap, were made self-consistent with spin–orbit coupling, with no atom moved.", "The remaining notes are on the crystal's structure and ground state.", "r²SCAN puts the magnetic metals Cr, Fe and Co too low in energy beside many of their compounds, so one that has been made can seem unstable, most of all where that element is among its competing phases.", "In an intermetallic compound, boride, carbide or silicide of a transition metal, the gap in r²SCAN can be too wide as well as too narrow."], "structure": {"cell": {"a": 5.818, "c": 11.63}, "sites": [["Ta", "8c", 0, 0, 0.2434], ["Co", "8d", 0.2466, 0.25, 0.125], ["Al", "4a", 0, 0, 0], ["Sb", "4b", 0, 0, 0.5]], "relaxed_in": "r²SCAN", "starting_structure": "a calculated one from the Open Quantum Materials Database"}, "values": {"r²SCAN_gap_without_the_coupling_eV": 1.11, "r²SCAN_gap_with_the_coupling_eV": 1.05, "valence_top_at": "Γ", "conduction_bottom_at": "Γ", "valence_spin_splitting_meV": 8, "valence_spin_splitting_coefficient_α_eV_Å": 0.18, "conduction_spin_splitting_meV": 0, "conduction_spin_splitting_coefficient_α_eV_Å": 0.06}, "ground_state": {"method": "r²SCAN", "program": "dft", "energy_above_hull_meV_per_atom": 51, "magnetic_order": "none"}, "notes_on_the_results": {"notes": ["Without the coupling, neither edge is a threefold level that lies clear of the other bands, so no split-off energy is given.", "Spins at the valence edge: the band's two branches lie 7.9 meV apart. The edge lies 0.025 Å⁻¹ from Γ, where time reversal makes them meet, and under 1 meV higher than the band there. Near Γ they part by 2αk, with a linear coefficient α of 0.18 eV Å across [0 0 1] and next to nothing along it. The two branches carry next to no spin.", "Spins at the conduction edge: the band's two branches lie within 1 meV of each other. Near Γ they part by 2αk, with a linear coefficient α of 0.06 eV Å across [0 0 1] and next to nothing along it. The spins turn the opposite way to k as k goes round the point, in Dresselhaus's pattern. Their component along any one axis makes up at most 50% of their squared length, with each direction of k weighted by its splitting squared. Rashba's pattern makes up 0% of the spins' squared length, with the same weights."]}, "run_times": {"this_property": ["r²SCAN+SOC single point with band energies (12 atoms, 75 k-points, with a search for the band edges over many further k-points): 38 s on 16 vCPUs (AMD EPYC)."]}}